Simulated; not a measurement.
{"formula": "InAs3O9", "space_group": "Cc", "property": "second-order optical susceptibility", "method": {"name": "r²SCAN perturbation theory to third order, for the electrons at low frequency with the ions held", "program": "The DFT code, with our own scripts for the figures over directions", "known_error": "In our tests on 17 crystals with gaps over 1.5 eV in r²SCAN, a main entry was typically 15% from the one measured with infrared light and at worst 3 times it, in NaNO₂, and small entries were far rougher."}, "notes": ["The response has local fields but no excitons, and keeps r²SCAN's own gap, which is about 3.3 eV on its k-mesh, though a mesh can miss the band edges.", "d is half of χ⁽²⁾, in Voigt's notation with x along a, y along b and z normal to both. Symmetry, and Kleinman's at low frequency, gives the entries that aren't listed, and all change sign in the inverted crystal.", "A powder's d is Kurtz and Perry's root mean square over orientations, which ignores phase matching. The largest d is a size, without its sign.", "Miller's ratio is the powder's d over the cube of the mean linear susceptibility.", "The remaining notes are on the crystal's structure and ground state.", "The gap in r²SCAN is typically 20 to 30% too narrow, by our tests."], "values": {"powder_d_pm_per_V": 1.5, "largest_d_with_pump_and_harmonic_polarised_alike_pm_per_V": 2.12, "light_polarised_for_that_d": "at θ = 59° from z and φ = 96° from x", "d_pm_per_V": {"d32": 2.04, "d33": -1.68, "d11": 0.97, "d31": -0.76, "d13": -0.45, "d12": -0.19}, "refractive_indices_for_light_polarised": {"at θ = 18° from z and φ = 0° from x": 1.719, "along b": 1.743, "at θ = 72° from z and φ = 180° from x": 1.748}, "miller_ratio_pm_per_V": 0.183}, "structure": {"cell": {"a": 14.085, "b": 6.863, "c": 10.037, "beta": 128.02}, "sites": [["In", "4a", 0, 0.2338, 0], ["As", "4a", 0.1374, 0.4209, 0.8239], ["As", "4a", 0.2591, 0.0596, 0.7786], ["As", "4a", 0.3616, 0.393, 0.6772], ["O", "4a", 0.0302, 0.3335, 0.8267], ["O", "4a", 0.0985, 0.4853, 0.1458], ["O", "4a", 0.1301, -0.0002, 0.0969], ["O", "4a", 0.2202, 0.4024, 0.4793], ["O", "4a", 0.2457, 0.2408, 0.8896], ["O", "4a", 0.3417, 0.1062, 0.423], ["O", "4a", 0.3522, 0.161, 0.7378], ["O", "4a", 0.3628, 0.4449, 0.2987], ["O", "4a", 0.4773, 0.3903, 0.6751]], "relaxed_in": "r²SCAN", "starting_structure": "a calculated one from the Alexandria database"}, "ground_state": {"method": "r²SCAN", "program": "dft", "energy_above_hull_meV_per_atom": 22, "magnetic_order": "none"}, "run_times": {"this_property": ["r²SCAN DFPT Raman tensors and χ⁽²⁾ with their ground state (26 atoms, 18 k-points, 48-point k-mesh for the density and further k-points of its own for the field's response): 4.7 min on 16 vCPUs (Intel Xeon)."]}}